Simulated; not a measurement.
{"formula": "Y2PtZn", "space_group": "P2_1/m", "property": "Bader charges", "method": {"name": "r²SCAN, with Bader's analysis of the density", "program": "our DFT code", "known_error": "In our tests on over 100 crystals, our DFT code's and VASP's mean charges of an element differed by 0.01 e in the median, and by about 0.3 e at most, in perchlorates, where our DFT code's match a calculation with all the electrons."}, "notes": ["A Bader charge is not an oxidation state: in a salt it's usually smaller, and in an alloy it also counts how the atoms share the space.", "Our own script averages the atoms' charges, and gives any maximum of the density on a bond between two like atoms of a non-metal or metalloid to those atoms.", "Electrons between the atoms, as in an electride, count as an atom's unless the density has a maximum there.", "The values leave out spin–orbit coupling."], "caution": "The crystal's structure or ground state is in some doubt; see the notes after the results.", "values": {"mean_charges_e": {"Y": 1.62, "Pt": -2.27, "Zn": -0.98}, "mean_basin_volumes_Å3": {"Y": 16.6, "Pt": 32.7, "Zn": 24.5}}, "structure": {"cell": {"a": 5.831, "b": 4.477, "c": 7.519, "beta": 112.75}, "sites": [["Y", "2e", 0.2121, 0.25, 0.4302], ["Y", "2e", 0.2335, 0.25, 0.9169], ["Pt", "2e", 0.645, 0.25, 0.2902], ["Zn", "2e", 0.6683, 0.25, 0.7939]], "relaxed_in": "r²SCAN", "starting_structure": "a calculated one from the Alexandria database"}, "ground_state": {"method": "r²SCAN", "program": "our DFT code", "energy_above_hull_meV_per_atom": 0, "magnetic_order": "none"}, "notes_on_the_results": {"notes": ["The remaining notes are on the crystal's structure and ground state.", "Learned potentials relaxed some other structures of this formula and put them higher, and DFT didn't calculate them, so one may still be lower."]}, "run_times": {"this_property": ["Our DFT code, r²SCAN single point with Bader charges (8 atoms, 490 k-points): 12 s on 16 vCPUs (AMD EPYC)."]}}